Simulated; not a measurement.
{"formula": "CaWO4", "space_group": "I4_1/a", "property": "the electronic permittivity and Born charges in a chosen functional, on the same structure", "method": {"name": "the electrons' response, starting from the crystal as relaxed in r²SCAN", "program": "our DFT code", "settings": {"functional": "r2scan"}, "run_in": "r²SCAN", "as_run": ["Our DFT code calculated the response to a field by perturbation theory in r²SCAN, on the structure from r²SCAN."], "by_quantity": ["birefringence: r²SCAN, on the structure from r²SCAN, of the electrons alone, at long wavelengths; in size", "electronic permittivity: r²SCAN, on the structure from r²SCAN", "refractive index: r²SCAN, on the structure from r²SCAN, of the electrons alone, at long wavelengths"], "in_general": "Perturbation theory in the chosen functional, with no U, gives the electrons' response to a uniform field, with local fields and exchange and correlation. The structure and magnetic order stay the ground state's, so a difference between functionals is the electrons' alone. Against about 20 crystals' measurements, the mean permittivity in PBEsol was typically 10% high, in r²SCAN 4% high and in HSE06 2% off, more at narrow gaps. Our DFT code, or in a repeat VASP, gives the permittivity and the Born charges, and our own scripts impose the crystal's symmetry and the charges' sum rule, and take square roots for the indices."}, "notes": ["Our DFT code calculated the response to a field by perturbation theory in r²SCAN, on the structure from r²SCAN."], "structure": {"origin_choice": 2, "cell": {"a": 5.241, "c": 11.345}, "sites": [["Ca", "4a", 0, 0.25, 0.125], ["W", "4b", 0, 0.25, 0.625], ["O", "16f", 0.1539, 0.0086, 0.7109]], "relaxed_in": "r²SCAN", "starting_structure": "a measured one from the Crystallography Open Database"}, "values": {"electronic_permittivity_in_r²SCAN": 3.61, "refractive_index_in_r²SCAN": 1.899, "birefringence_in_r²SCAN": 0.011}, "notes_on_the_results": {"notes": ["Electronic permittivity ε∞, with the ions held: 3.59 in the plane of a and b and 3.63 along c, with a mean of 3.61. Well below the gap and above the vibrations, the mean gives a refractive index of 1.899, and the birefringence is 0.011, with the higher index for a field along c.", "Born charges in e, as means over directions: Ca +2.81, W +4.60, O −1.85 (principal values −3.21, −1.24 and −1.11)."]}, "run_times": {"this_calculation": ["Our DFT code, r²SCAN single point (12 atoms, 75 k-points): 3 s on 4 vCPUs (Intel Xeon).", "Our DFT code, r²SCAN DFPT permittivity and Born charges with their ground state (12 atoms, 75 k-points): 33 s on 16 vCPUs (Intel Xeon).", "Together these used 9.0 vCPU-minutes."]}}